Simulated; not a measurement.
{"formula": "PrScO3", "space_group": "Pnma", "property": "relaxed structure and ground state", "method": {"name": "rVV10", "program": "VASP 6.6.1", "in_general": "The crystal is relaxed with density functional theory in VASP, a plane-wave PAW code, using rVV10, a nonlocal van der Waals functional, with spin. DFT starts from a learned potential's guess (PET-MAD or PET-OMat) where that lies near the starting structure, and from the starting structure too where the guess goes far. A few collinear magnetic orders are tried wherever a moment survives, and the relaxation keeps the starting symmetry unless such an order lowers it. All this is at 0 K, for perfectly ordered crystals, without zero-point energy, spin–orbit coupling or a Hubbard U. VASP gives the energies, forces and stresses, and our own optimiser moves the atoms and the cell, with the stress corrected for the finite cutoff.", "caveats": ["Holding 4f in the core can leave false steps in formation energy against La and Lu, which keep it in the valence. We haven't measured them in rVV10. A frozen 4f shell overstates the lanthanides' contraction. In our r²SCAN tests against measured cells, insulators' volumes were typically 2% too large with Pr or Nd and 1 to 2% too small with Dy to Tm, against 0.5% too large with Y, La or Lu.", "Our PAW files hold the 4f electrons of Pr in the core, as those of a trivalent ion, so its 4f moments and levels are left out unless a method treats that shell by name."]}, "notes": ["Pr is calculated as trivalent, with its 4f electrons held in the core, so their moment and levels are left out.", "Holding 4f in the core can leave false steps in formation energy against La and Lu, which keep it in the valence. We haven't measured them in rVV10. A frozen 4f shell overstates the lanthanides' contraction. In our r²SCAN tests against measured cells, insulators' volumes were typically 2% too large with Pr or Nd and 1 to 2% too small with Dy to Tm, against 0.5% too large with Y, La or Lu."], "structure": {"cell": {"a": 5.866, "b": 8.113, "c": 5.665}, "sites": [["Pr", "4c", 0.0534, 0.25, 0.4867], ["Sc", "4a", 0, 0, 0], ["O", "4c", 0.4629, 0.25, 0.6038], ["O", "8d", 0.2014, 0.5546, 0.7002]], "relaxed_in": "rVV10", "starting_structure": "a measured one from the Crystallography Open Database", "before_relaxation": {"space_group": "Pnma", "cell": {"a": 5.78, "b": 8.025, "c": 5.608}, "sites": [["Pr", "4c", 0.0507, 0.25, 0.4879], ["Sc", "4a", 0, 0, 0], ["O", "4c", 0.4605, 0.25, 0.6052], ["O", "8d", 0.1992, 0.5555, 0.6977]]}}, "values": {"volume_Å3_per_atom": 13.48, "density_g_per_cm3": 5.76, "formation_energy_eV_per_atom": -3.692, "band_gap_eV": 4.23, "least_direct_gap_eV": 4.23, "magnetic_order_without_4f_moments": "none"}, "measured": ["Measured at 298 K: a = 5.780 Å, b = 8.025 Å and c = 5.608 Å (Gesing et al., Zeitschrift für Kristallographie - New Crystal Structures 224, 365, 2009; COD 8103032). The relaxed volume is 3.6% larger. In the measured cell, the relaxed fractional coordinates put every atom within 0.02 Å of its measured place."], "notes_on_the_results": {"notes": ["Relaxed PrScO₃: space group Pnma, 20 atoms in the primitive cell, 13.48 Å³ per atom, 5.76 g/cm³", "Neighbours: Pr has 8 O at 2.38 to 2.89 Å [1 more O at 3.39 Å]. Sc has 6 O (4 at 2.12 and 2 at 2.13 Å) [ScO₆ octahedron]. O1 has 2 Sc at 2.12 Å (146° apart) and 2 Pr at 2.38 and 2.49 Å. O2 has 2 Sc at 2.12 and 2.13 Å (147° apart) and 3 Pr (1 at 2.42, 1 at 2.69 and 1 at 2.89 Å). The shortest Pr–Sc distance is 3.31 Å and Pr–Pr 3.97 Å.", "Formation energy: −3.692 eV per atom, from double hcp Pr (space group P6_3/mmc), hcp Sc (space group P6_3/mmc) and O₂ molecules.", "Magnetism: no moments survive from a start with parallel spins. Pr's 4f moment is left out, since its 4f electrons are held in the core.", "Band gap (rVV10): 4.23 eV, direct, at Γ."]}, "run_times": {"this_calculation": ["VASP, rVV10 single point, 2 runs (20 atoms): 1.9 min (72 k-points) and 2.4 min (24 k-points, spin-polarised, light settings) on 32 vCPUs (AMD EPYC).", "The learned potential PET-OMat, finite-difference Hessian to precondition DFT's relaxation (20 atoms): 12 s on 4 vCPUs (AMD EPYC).", "VASP, rVV10 relaxation (20 atoms, 24 k-points, 3 steps): 5.5 min on 32 vCPUs (AMD EPYC).", "VASP, rVV10 single point with band energies (20 atoms, 36 k-points, bands at 76 k-points): 5.4 min on 32 vCPUs (AMD EPYC).", "Together these used 8.2 vCPU-hours."]}}